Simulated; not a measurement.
{"formula": "La2Co3NiP4", "space_group": "P-4m2", "property": "magnetic ground state among collinear orders", "method": {"name": "r²SCAN", "program": "dft", "known_error": "On metals of V to Ni other than oxides and halides in our tests, it told rightly whether a magnet has a net moment or is an antiferromagnet in 82 of 96, made strong magnets' net moments 14% too large on average, and gave moments to 13 of 22 that have no magnetic order. Its competing phases and elements may have used any of our builds. Put on one zero, their energies agreed within 0.13 meV per atom in nine of ten, but about one magnetic run in fifty ended in another state."}, "notes": ["The moments are spins alone, and a site's is that within a sphere whose radius is about 0.4 of its atom's shortest bond.", "A label such as Co1 counts that element's sites, in the structure's order.", "r²SCAN puts the magnetic metals Cr, Fe and Co too low in energy beside many of their compounds, so one that has been made can seem unstable, most of all where that element is among its competing phases.", "Plain r²SCAN's moments in the antiferromagnetic metals that we tested were about right where the measured ones are large, but 1 to 2 μB too high where those are about 2 μB or less. Plain r²SCAN also gives moments, small or large, to many metals that have no magnetic order."], "caution": "Some of these results are doubtful; see the notes after them.", "values": {"magnetic_order": "antiferromagnetic", "kind_of_order_is_decided_in_this_method": true, "net_moment_μB_per_formula_unit": 0.0, "site_moments_μB": {"Co1": [1.34, -1.34], "Co2": [0.06, -0.06], "Ni": [0.34, -0.34]}, "list_of_orders": [{"order": "the ground state's order (spins opposed in none of the Co1–Co1 pairs at 4.05 Å and all at 9.26 Å)", "energy_meV_per_magnetic_atom": -4.8}, {"order": "spins opposed in none of the Co1–Co1 pairs at 4.05 Å and half at 9.26 Å", "energy_meV_per_magnetic_atom": -3.1}, {"order": "parallel spins", "energy_meV_per_magnetic_atom": 0}, {"order": "spins opposed in all of the Co1–Co1 pairs at 4.05 Å and all at 9.26 Å", "energy_meV_per_magnetic_atom": 50}]}, "structure": {"cell": {"a": 4.047, "c": 9.265}, "sites": [["La", "2g", 0, 0.5, 0.2547], ["Co", "1a", 0, 0, 0], ["Co", "2g", 0, 0.5, 0.6071], ["Ni", "1b", 0.5, 0.5, 0], ["P", "1c", 0.5, 0.5, 0.5], ["P", "1d", 0, 0, 0.5], ["P", "2g", 0, 0.5, 0.8666]], "relaxed_in": "r²SCAN", "starting_structure": "a calculated one from the Alexandria database"}, "ground_state": {"method": "r²SCAN", "program": "dft", "energy_above_hull_meV_per_atom": 44}, "notes_on_the_results": {"notes": ["By their coarse meshes of k-points, the list's energies can be several meV off.", "Spins are parallel out to 9.05 Å, and opposed in all of the Co1–Co1 pairs at 9.26 Å and in all at 10.11 Å. The spins form alternating (001) layers, 9.3 Å apart.", "This is the lowest state found from ten collinear starts. The list's distances and energies, per magnetic atom, are from rougher runs with fewer k-points, on the structure relaxed from parallel spins. With the full k-points, and relaxed only where that promised a gain, this state lies 4.1 meV per magnetic atom below parallel spins. Relaxing this order promised next to no gain, so its structure is the one to which the parallel start relaxed. The list leaves out further states, from +54 up. The atoms that count as magnetic here are 1/3 of the Co."]}}